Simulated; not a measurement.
{"formula": "TiMoAs4", "space_group": "Cm", "property": "orbital make-up of the electronic states", "method": {"name": "r²SCAN, with Löwdin's projections of the states", "program": "our DFT code", "known_error": "In our tests on 61 crystals, our DFT code and VASP agreed within 0.05 eV on a centre and 1 point on a share nine times in ten, but another choice of orbitals often changes a share by 10 to 60% of itself, and typically moves a centre by 0.1 eV, or by 0.3 for an early metal's d and 0.7 for a metal's p."}, "notes": ["Our DFT code projects the states on free atoms' orbitals, made orthogonal by Löwdin's method, and our own script averages over energy, so counts and shares are approximate.", "A shell's centre is the mean energy of the middle 80% of its filled states, over all its element's atoms, and its marks are the means around their 10% and 90% points. Its count includes its share of the bonds, so a formally empty shell has one too.", "Energies are from the Fermi level, and states are counted down to −17 eV. A shell may have gaps between its marks, so its centre is a mean and needn't be a level. Weight in a distant band can pull a mark far out, and the centre too.", "Densities of states are of both spins, and are converged to about 5%, except beside narrow peaks and in dips. Those at the Fermi level are averaged over about 0.1 eV, so beside a steep edge they take in its tail.", "The rest of the states lies in shells that aren't named, such as most elements' outer s, or in no orbital, as between the atoms. Most metals' empty p shells aren't projected on, so their neighbours' counts and shares take in part of that weight."], "caution": "The crystal's structure or ground state is in some doubt; see the notes after the results.", "values": {"filled_shells": {"Ti 3d": {"electrons_per_atom": 3.0, "centre_eV": -2.01, "lower_mark_eV": -6.6, "upper_mark_eV": -0.6}, "Mo 4d": {"electrons_per_atom": 5.3, "centre_eV": -2.98, "lower_mark_eV": -7.5, "upper_mark_eV": -1.1}, "As 4s": {"electrons_per_atom": 1.6, "centre_eV": -11.18, "lower_mark_eV": -13.4, "upper_mark_eV": -6.0}, "As 4p": {"electrons_per_atom": 3.4, "centre_eV": -3.59, "lower_mark_eV": -7.6, "upper_mark_eV": -1.2}}, "states_at_the_fermi_level_per_eV_per_atom": 0.057, "mean_states_per_eV_per_atom_in_ranges_from_the_fermi_level": {"−1.5 to 0 eV": 0.48, "−0.3 to 0 eV": 0.14, "0 to 0.3 eV": 0.13, "0 to 1.5 eV": 0.49}, "shares_at_the_fermi_level_percent": {"Ti 3d": 38, "As 4p": 35, "Mo 4d": 23, "As 4s": 2, "the rest": 2}, "states_at_the_fermi_level_per_eV_per_atom_of_its_element": {"Ti 3d": 0.13, "Mo 4d": 0.077, "As 4s": 0.002, "As 4p": 0.03}}, "structure": {"cell": {"a": 9.226, "b": 3.344, "c": 7.707, "beta": 119.42}, "sites": [["Ti", "2a", 0, 0, 0], ["Mo", "2a", 0.3122, 0, 0.3929], ["As", "2a", 0.0104, 0, 0.6632], ["As", "2a", 0.2973, 0, 0.7232], ["As", "2a", 0.5604, 0, 0.3009], ["As", "2a", 0.7559, 0, 0.0983]], "relaxed_in": "r²SCAN", "starting_structure": "a calculated one from the Open Quantum Materials Database"}, "ground_state": {"method": "r²SCAN", "program": "our DFT code", "energy_above_hull_meV_per_atom": 0, "magnetic_order": "none"}, "notes_on_the_results": {"notes": ["Within 1.5 eV of the Fermi level the density of states, per eV and atom and averaged over about 0.1 eV, is highest (0.83) at −1.15 eV. Within 1.5 eV of the Fermi level it is lowest (0.053) at +0.05 eV.", "The remaining notes are on the crystal's structure and ground state.", "The ground state's bands, in r²SCAN, touch or overlap only slightly, and that functional can close a real gap."]}, "run_times": {"this_property": ["Our DFT code, r²SCAN single point with density of states (6 atoms, 10×10×10 k-mesh, 22×22×22 k-mesh for the density of states): 2.0 min on 16 vCPUs (AMD EPYC)."]}}